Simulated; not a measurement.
{"film": "amorphous In–Ga–Zn oxide (In:Ga:Zn = 2:1:2)", "defect": "one added H", "method": "Plane-wave PAW DFT in VASP 6.6.1, with the potentials In_d, Ga_d_GW, Zn, O and H, at 450 eV, in a periodic amorphous cell of about 72 metal atoms, made self-consistent at the one k-point (¼, ¼, ¼). Each run begins with a rough one in PBEsol, which in a charged cell gives a BRMIX warning, as it starts from neutral atoms. Every run is a single point at a structure that r²SCAN relaxed in our DFT code, in a cell that a learned potential had quenched. A defect's structure is a minimum from a search about one site. It needn't be the lowest there, nor its charge the stable one. The cell has one defect for about 100 O, and a uniform background cancels any charge. Its O are matched to the perfect film's by the least movement, which also names any vacant site, and a distance from the defect is from the nearest of that site and its H. r²SCAN and LAK are meta-GGAs, and HSE06 is a screened hybrid. A shift is a core electron's binding energy, as XPS sees it, less its element's mean in the perfect cell. An initial-state shift has no hole, and is that of the depth of r²SCAN's 1s level, for the metals too. A shift with the hole comes from the cost in total energy of taking an electron from one atom's O 1s, In 3d, Ga 2p or Zn 2p shell and out of the cell, while the valence electrons relax, without spin, and the atoms and the other core electrons are held. That cost less the 1s level's depth is set against its mean over eight O, or two atoms of that metal, drawn at random from the perfect cell, and the difference is added to the initial-state shift. A defect's cell is aligned with the perfect one on the levels of the half of the atoms that lie furthest from the defect. The atoms described are any hydroxyl's O, the nearest metal to any H on metal and, where electrons are trapped, the nearby metal or pair of metals whose spheres gain most s electrons in r²SCAN. Beside an H, those must also match the metals that hold the electrons in our DFT code. If that leaves no O or no metal, the most changed one is added, which is that within 4 Å whose 1s level the defect moves most, up or down. In, Ga and Zn count as bonded to O within 2.65, 2.35 and 2.5 Å, and to H within 2.45, 2.2 and 2.25, and H to O within 1.3.", "film's_making": "The film is modelled by 7 cubic, periodic and stoichiometric cells of 161 atoms, with no surface and no hydrogen of their own. A learned potential cooled each from a melt, at 10 K/ps from 1,900 to 700 K, at no pressure. 1 more of this film's cells was dropped for beginning to crystallise. r²SCAN relaxed the cells to zero pressure, though a cube keeps a shear stress of about 1 GPa, and aged them: it put a vacancy (neutral, and +2) or a proton at each O, or a hydride beside each metal atom, relaxed, undid that and relaxed again, and kept any form that was over 0.04 eV lower with no O–O or metal–metal bond. A wider search can still find lower ones. A sputtered or ALD film isn't made so, and its structure may differ.", "known_errors": "An initial-state shift can have the wrong sign beside a defect: in our first 450 or so defects, r²SCAN's hole added 0.4 to 1.0 eV at a hydroxyl, and took 0.3 to 1.0 eV from a metal with trapped electrons, 0.2 ± 0.1 from a hydride's metal and 0.1 ± 0.2 from an O beside a vacancy. Beside a charged defect that was alone, with no free carriers, the shifts would be roughly 0.2 eV higher for each positive charge and lower for each negative one, which can be 100% of them, and that isn't added. The few drawn atoms leave the zero of the shifts with a hole unsure by about 0.04 eV, or 8% of a shift of 0.5 eV. In five defects' cells, a cutoff of 600 eV or four k-points moved r²SCAN's shifts by at most 0.01 eV, or 2% of their mean size. Between gases, such shifts were within about 5% of those of PySCF with all electrons, though each metal had only two or three gases. No larger cell was tried, and no second code has repeated a film.", "lab_check": "Against hydroxyls' measured O 1s shifts in eight crystalline hydroxides and oxyhydroxides, r²SCAN's were 14% (0.16 eV) off on average, mostly too small, which passes our bar of 25%. LAK's and HSE06's were 12% off. In amorphous InGaZnO₄, ZnGa₂O₄ and ZnAl₂O₄, seven separations of O 1s from a metal's line, less the same in that metal's own oxide, were 92% (0.23 eV) off in r²SCAN, which misses that bar, though the sources themselves scatter by 0.1 to 0.3 eV. The shifts of metal–metal bonds in GaSe and InSe had the right sign and were 33% too small, but are too few for a test. No shift at a vacancy or a hydride was checked.", "series": "XPS shifts: added H atoms in amorphous In–Ga–Zn oxide (In:Ga:Zn = 2:1:2)", "cell": {"name": "cell 1, site 93", "atoms_with_no_defect": "In28 Ga14 Zn28 O91", "side_Å": 12.74, "film's_density_g/cm³": 6.03}, "charge": "−1", "hydrogen_is": "a hydroxyl", "atoms_within_4_Å_of_the_defect_or_described_below,_by_their_numbers_in_this_cell,_xyz_in_Å": "H 161: 0.00 0.00 0.00; O 145: 0.17 -0.95 -0.25; O 75: -0.41 1.57 0.39; In 27: -1.72 0.67 1.81; Zn 60: 0.05 -1.34 -2.31; In 20: 2.32 -1.36 -0.26; In 24: -1.41 -2.31 0.37; In 16: -0.56 1.99 -1.84; O 136: 2.73 0.73 -0.09; In 0: 1.54 2.34 0.60; O 93: -0.96 -1.46 2.37; O 88: 0.45 0.43 -2.93; O 106: -2.87 -0.73 0.68; O 100: 1.35 0.21 2.95; O 105: -2.44 1.13 -1.93; O 80: -1.47 -2.45 -1.91; O 127: 2.07 -1.71 -2.36; Zn 45: -3.45 -0.17 -1.03; O 137: 1.28 2.99 -1.58; O 140: 1.75 -3.37 -0.09; In 6: 0.97 -2.05 3.17; Zn 50: 2.51 -3.70 1.66", "about_this_form": ["In r²SCAN this form's highest filled level lies over the conduction edge or within 0.3 eV of it, so in a larger cell the band may take its electrons.", "Its H is bonded as at charge +1, and metals nearby trap the two further electrons. Except in Ga-rich films with no In, such forms nearly always lie over their site's form at +1 in HSE06, even with the Fermi level at the conduction edge.", "The film doesn't go back once this defect is undone, so its changes include a lasting rearrangement."], "atoms": [{"line": "O 1s of atom 145", "is": "a hydroxyl's O", "neighbours_(and_how_many_O_each_metal_has)": "Zn at 2.10 Å (4 O), In at 2.19 Å (6 O), In at 2.19 Å (5 O); H at 0.995 Å", "from_the_defect_Å": 0.99, "in_the_perfect_film": "Zn at 2.00 Å (4 O), In at 2.09 Å (6 O), In at 2.10 Å (5 O)", "moved_from_there_Å": 0.13, "initial-state_shift_in_r²SCAN_eV": 0.57, "of_which_the_change_from_the_perfect_film_eV": 1.39, "shift_with_the_hole_eV": {"r²SCAN": 1.08, "LAK": 1.2, "HSE06": 1.07}}, {"line": "In 3d of atom 6", "is": "a metal with a share of the trapped electrons", "neighbours": "O at 2.17, 2.24, 2.24 and 2.30 Å; nearest metal Zn at 2.71 Å", "from_the_defect_Å": 3.9, "in_the_perfect_film": "O at 2.03, 2.10, 2.11, 2.12 and 2.19 Å; nearest metal Zn at 3.02 Å", "moved_from_there_Å": 0.36, "s_electrons_gained_in_r²SCAN": 0.16, "initial-state_shift_in_r²SCAN_eV": -0.18, "of_which_the_change_from_the_perfect_film_eV": 0.33, "shift_with_the_hole_eV": {"r²SCAN": -0.85, "LAK": -0.84, "HSE06": -0.94}}, {"line": "Zn 2p of atom 50", "is": "a metal with a share of the trapped electrons", "neighbours": "O at 1.94, 1.98 and 2.21 Å; nearest metal In at 2.71 Å", "from_the_defect_Å": 4.77, "in_the_perfect_film": "O at 1.87, 1.99, 2.05, 2.16 and 2.28 Å; nearest metal In at 2.85 Å", "moved_from_there_Å": 0.53, "s_electrons_gained_in_r²SCAN": 0.05, "initial-state_shift_in_r²SCAN_eV": 0.36, "of_which_the_change_from_the_perfect_film_eV": 0.53, "shift_with_the_hole_eV": {"r²SCAN": -0.37, "LAK": -0.43, "HSE06": -0.47}}], "other_atoms_within_4_Å": {"columns": "the atom (and its neighbours), its distance from the defect in Å, its initial-state shift in r²SCAN, and the change in that from the perfect film, in eV", "rows": ["O 75 (In3) 1.67 0.35 0.25", "In 27 (5 O) 2.59 0.24 -0.01", "Zn 60 (4 O) 2.67 0.33 0.48", "In 20 (5 O) 2.70 -0.34 -0.16", "In 24 (6 O) 2.74 -0.17 0.28", "In 16 (6 O) 2.77 -0.17 -0.02", "O 136 (In3) 2.83 0.03 -0.17", "In 0 (5 O) 2.86 0.56 0.04", "O 93 (In3Zn) 2.94 -0.42 -0.08", "O 88 (In2GaZn) 3.00 -0.10 -0.06", "O 106 (In3Zn) 3.04 -0.03 0.02", "O 100 (InGaZn) 3.26 -0.25 -0.19", "O 105 (In2Zn) 3.31 -0.23 0.00", "O 80 (In2Zn2) 3.44 0.51 0.23", "O 127 (In2Zn, was In3Zn) 3.57 -0.15 -0.01", "Zn 45 (3 O) 3.60 0.28 0.03", "O 137 (In3Ga) 3.62 -0.22 -0.10", "O 140 (In2Zn) 3.80 -0.89 -0.39"]}, "initial-state_shifts_in_r²SCAN_of_the_cell's_90_O_other_than_a_hydroxyl's": {"mean_change_from_the_perfect_film_of_the_11_within_4_Å_eV": -0.05, "greatest_eV": {"here": 1.1, "at_the_same_sites_in_the_perfect_film": 1.14}, "number_over_+0.8_eV": {"here": 2, "at_the_same_sites_in_the_perfect_film": 1}}, "rough_addition_to_the_shifts_beside_the_defect_if_it_were_alone,_with_no_background_or_free_carriers,_as_a_point_charge_in_the_film's_calculated_static_permittivity_eV": -0.21, "mean_seconds_for_one_hole_on_16_vCPUs,_with_the_last_two_starting_from_r²SCAN's_orbitals": {"the start in PBEsol": 192, "r²SCAN": 329, "LAK": 450, "HSE06": 2297}, "run_times": ["r²SCAN ground state, with core levels and field gradients, in VASP, 2 runs (161 to 162 atoms): 457 to 555 s each on 16 vCPUs (Intel Xeon).", "single points with a core hole in r²SCAN, then LAK, then HSE06, in VASP, 3 runs (162 atoms): 3,097 to 3,579 s each on 16 vCPUs (AMD EPYC, Intel Xeon).", "LAK ground state, with core levels and field gradients, in VASP (162 atoms): 445 s on 16 vCPUs (AMD EPYC).", "HSE06 ground state, with core levels and field gradients, in VASP (162 atoms): 2,212 s on 16 vCPUs (Intel Xeon)."]}